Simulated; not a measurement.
{"material": "A free film of wurtzite (P6₃mc) AlN with (10-10) faces, 6 layers of cations thick, at its crystal's own lattice, bare", "series": ["A free film of AlN, about 1.5 nm thick, at its crystal's own lattice, bare. What changes is the phase and its face.", "A free film of a compound in the phase wurtzite (P6₃mc) with (10-10) faces, 6 layers of cations thick, at its crystal's own lattice, bare. What changes is the compound.", "A free film of wurtzite (P6₃mc) AlN with (10-10) faces, at its crystal's own lattice, bare. What changes is the thickness.", "A free film of wurtzite (P6₃mc) AlN with (10-10) faces, 6 layers of cations thick, bare. What changes is the strain.", "A free film of wurtzite (P6₃mc) AlN with (10-10) faces, 6 layers of cations thick, at its crystal's own lattice, bare. What changes is the cell, in which a larger one allows more reconstructions."], "method": "Plane-wave PAW DFT in VASP 6.6.1, with static nuclei and a 600 eV cutoff, on a neutral periodic film of Al12N12 with 14 Å of vacuum and a dipole correction. It was cut from the crystal's r²SCAN+rVV10 structure (indexed on a cell of 3.102, 3.102 and 4.970 Å at 90.0°, 90.0° and 120.0°), with a face of 3.102 × 4.970 Å at 90.0°. Energies are on a 4×2 k-mesh that is shifted off Γ. Levels are on a 4×4 one with Γ, which can miss a band's edge, and so are HSE06's energies, as differences from r²SCAN+rVV10's. One-shot HSE06 is HSE06's energy and levels on r²SCAN+rVV10's orbitals, without self-consistency. There is no vibrational energy, substrate or electrode. The learned potential PET-MAD, with an electrostatic term of ours, relaxed 203 arrangements of a face on 2 cuts of the crystal, with the inside held, and then 23 whole films. It also relaxed 3 starts made from the forms that like films take at another thickness or strain, in a smaller cell or in a like compound. With steps from PET-MAD, r²SCAN+rVV10 relaxed 1 structure. No larger cell was searched, and no other phase unless this film or a like one fell into it. Every atom was free, with no symmetry. The other functionals' values are single points on that structure and on its crystal's. By our own marks, a film keeps its phase if at most a twentieth of its middle layers' bonds break, as few are new, and as vectors they lie within 0.28 Å of the crystal's on average. A bond that moves by over 1.2 Å counts as broken.", "known_errors": ["r²SCAN+rVV10's bare surface energies, as means over Wulff shapes, against 17 measured on oxides, nearly all by calorimetry on powders: 28% off on average (our mark is 25%), and 7 are too large in size; the changes between them are 79% off (mark 50%), and 37 of 49 go the right way. This missed our marks. The measurements disagree too: monoclinic ZrO2 has 3.45 J/m² by its heat of solution (Radha et al., 2009), and 1.93 by that of adsorbing water (Drazin and Castro, 2015).", "r²SCAN+rVV10's shifts of the outer atoms, against 18 from diffraction on TiO2, Al2O3, MgO and ZnO: 64% off on average (our mark is 40%), and 12 are too large in size; 16 of 18 have the right sign. This missed our marks.", "The crystals' ionisation energies in HSE06, one-shot or self-consistent, against 9 from photoemission on oxides and GaN: 7% off on average (our mark is 10%), and 3 are too large in size; the changes between them are 71% off (mark 50%), and 24 of 27 go the right way. This missed our marks.", "A search with twice the effort, from another seed, found a lower form, by over 0.02 J/m², in 0 of 40 bare films that keep their phase. The largest gain was 0.00 J/m², or 0% of their mean surface energy.", "The records give the forms so found, but a film with no such start may have missed as much.", "In PBEsol, Quantum ESPRESSO's energies for each area differ from VASP's by 1.1% on average, in 82 of our bare films.", "On average over the 39 of our bare AlN films that had both, one-shot HSE06 differs from self-consistent HSE06 by 0.2% in the energy for each area, +0.12 eV (+1.9%) in the ionisation energy and +0.01 eV (+0.3%) in the gap."], "thickness_at_the_crystal's_density_nm": 1.61, "r²SCAN+rVV10_phase": "Of the 24 bonds that its middle has as cut, it has broken 0, and it has made 0 new. As vectors they lie 0.01 Å from the crystal's. The coordination there is 4.0. So it keeps its phase.", "energies": {"about": "The film's energy over that of its crystal, for the area of its two faces, so it's their mean.", "surface_energy_J_per_m2": {"r²SCAN+rVV10": 2.643, "r²SCAN": 2.448, "PBEsol": 2.355, "LDA": 2.464, "one-shot HSE06": 2.365, "HSE06": 2.359, "spread_as_percent_of_the_main_value": 11}, "the_compound's_usual_phase": "wurtzite (P6₃mc)", "the_film's_energy_over_that_phase's_crystal_meV_per_cation": {"r²SCAN+rVV10": 423.8, "r²SCAN": 392.6, "PBEsol": 377.6, "LDA": 395.1, "one-shot HSE06": 379.2, "HSE06": 378.3}}, "r²SCAN+rVV10_stress": {"about": "The film's stress beyond its crystal's, as the mean of its two faces. It's positive where a face would shrink, and x is along the cell's first axis.", "surface_stress_N_per_m": {"xx": -2.74, "yy": -1.04, "xy": 0.0}}, "r²SCAN+rVV10_polarisation": {"cations'_mean_shift_against_the_anions_along_x_y_and_the_normal_A": {"in_the_crystal": [0.0, 0.588, 0.0], "in_the_film's_middle": [0.0, 0.589, 0.0]}, "about_that_shift": "The film's is the crystal's, plus the mean change in each middle cation's offset from the centre of the 5 anions that are its nearest in the unstrained crystal.", "that_shift_in_the_middle_along_the_crystal's_as_percent_of_it": 100}, "levels_eV": {"the_top's_vacuum_over_the_bottom's": {"r²SCAN+rVV10": 0.0, "r²SCAN": 0.0, "PBEsol": 0.0, "LDA": 0.0, "HSE06": 0.0}, "about_the_edges": "Against the vacuum beside each face. The film's own edges are its last filled and first empty levels, wherever in the film they lie. The crystal's edges are those of the bulk, placed by the mean potential at the middle layers' cations, so they leave out surface states and confinement.", "the_film's_own_edges": {"r²SCAN+rVV10": {"top": {"ionisation_energy": 5.85, "electron_affinity": 2.64}, "bottom": {"ionisation_energy": 5.84, "electron_affinity": 2.64}, "gap": 3.21}, "one-shot HSE06": {"top": {"ionisation_energy": 6.46, "electron_affinity": 2.48}, "bottom": {"ionisation_energy": 6.45, "electron_affinity": 2.48}, "gap": 3.97}, "HSE06": {"top": {"ionisation_energy": 6.33, "electron_affinity": 2.36}, "bottom": {"ionisation_energy": 6.32, "electron_affinity": 2.36}, "gap": 3.97}}, "the_crystal's_edges": {"r²SCAN+rVV10": {"top": {"ionisation_energy": 6.25, "electron_affinity": 1.34}, "bottom": {"ionisation_energy": 6.25, "electron_affinity": 1.33}, "gap": 4.92}, "one-shot HSE06": {"top": {"ionisation_energy": 6.82, "electron_affinity": 1.22}, "bottom": {"ionisation_energy": 6.81, "electron_affinity": 1.22}, "gap": 5.6}, "HSE06": {"top": {"ionisation_energy": 6.68, "electron_affinity": 1.04}, "bottom": {"ionisation_energy": 6.67, "electron_affinity": 1.03}, "gap": 5.64}}}, "r²SCAN+rVV10_structure": {"about": "Coordinations are Hoppe's effective ones, with their weighted bond lengths. An anion's charge is Bader's, with its hydrogens'. A face's anions are those down to 1.2 Å under its outer layer of cations.", "space_group_within_0.05_A": "Pmc2_1", "its_cut_leaves_two_like_faces": true, "the_crystal": {"coordination": 4.0, "bond_A": 1.888, "bader_charge_e": 2.42, "anions": ["2 N on 4 cations at 1.89 Å, -2.42 e"]}, "layers_of_cations_from_the_top": {"coordination": [3.4, 4.0, 4.0, 4.0, 4.0, 3.4], "bond_A": [1.84, 1.888, 1.888, 1.888, 1.888, 1.84], "bader_charge_e": [2.38, 2.41, 2.42, 2.42, 2.41, 2.38]}, "spacings_between_them_A": [2.614, 2.675, 2.682, 2.675, 2.614], "their_changes_from_the_crystal's_percent": [-2.7, -0.4, -0.1, -0.4, -2.7], "each_face's_anions_and_any_foreign_ones_inside": {"top": ["1 N on 3 cations at 1.80 Å, -2.33 e", "1 N on 4 cations at 1.88 Å, -2.43 e"], "bottom": ["1 N on 3 cations at 1.80 Å, -2.33 e", "1 N on 4 cations at 1.88 Å, -2.43 e"]}, "cell_A": [[3.102, 0.0, 0.0], [0.0, 4.97, 0.0], [0.0, 0.0, 28.2]], "fractional_positions": {"N": "0.9980 0.8754 0.7523; 0.4980 0.3743 0.7224; 0.4980 0.8803 0.6587; 0.9980 0.3794 0.6269; 0.9980 0.8803 0.5635; 0.4980 0.3802 0.5317; 0.4979 0.8803 0.4683; 0.9979 0.3803 0.4365; 0.9979 0.8794 0.3731; 0.4979 0.3803 0.3413; 0.4979 0.8744 0.2776; 0.9979 0.3754 0.2477", "Al": "0.9981 0.5234 0.7451; 0.4980 0.9925 0.7251; 0.4980 0.5010 0.6573; 0.9980 0.9965 0.6275; 0.9980 0.4991 0.5632; 0.4980 0.9985 0.5319; 0.4979 0.4985 0.4681; 0.9979 0.9991 0.4368; 0.9979 0.4965 0.3725; 0.4979 0.0010 0.3427; 0.4979 0.4925 0.2749; 0.9979 0.0234 0.2549"}}, "run_times": ["a crystal's r²SCAN+rVV10 relaxation in VASP, with steps from PET-MAD (4 atoms): 162 s on 8 vCPUs (AMD EPYC).", "a search of the faces with the learned potential PET-MAD, 3 runs (24 atoms): 114 to 333 s each on 16 vCPUs (AMD EPYC, Intel Xeon).", "a film's r²SCAN+rVV10 relaxation in VASP, with steps from PET-MAD (24 atoms): 207 s on 16 vCPUs (AMD EPYC).", "relaxations with the learned potential PET-MAD, 2 runs (24 atoms): 24 to 26 s each on 8 vCPUs (AMD EPYC).", "a film's single points in VASP, in r²SCAN+rVV10, r²SCAN, PBEsol and the LDA, with Bader's charges by critic2 (24 atoms): 264 s on 16 vCPUs (AMD EPYC).", "a film's one-shot HSE06 single point in VASP, after one in r²SCAN+rVV10 (24 atoms): 206 s on 16 vCPUs (AMD EPYC).", "a film's HSE06 single point in VASP, after one in r²SCAN+rVV10 (24 atoms): 991 s on 32 vCPUs (AMD EPYC).", "a crystal's single points in VASP, in r²SCAN+rVV10, r²SCAN, PBEsol and the LDA, with Bader's charges by critic2, 2 runs (4 atoms): 93 to 229 s each on 8 vCPUs (AMD EPYC).", "a crystal's one-shot HSE06 single point in VASP, after one in r²SCAN+rVV10, 2 runs (4 atoms): 56 to 73 s each on 8 vCPUs (AMD EPYC).", "a crystal's HSE06 single point in VASP, after one in r²SCAN+rVV10, 2 runs (4 atoms): 214 to 232 s each on 16 vCPUs (AMD EPYC)."]}